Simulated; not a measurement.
{"formula": "Li2GeF6", "space_group": "P4_2/mnm", "property": "point defect", "of": {"defect": "S on F's site", "site": ["F", "8j", 0.3096, 0.3096, 0.3493]}, "method": {"name": "r²SCAN supercell at one k-point, searched from several starting structures in PBEsol, corrected for its size, and set against HSE06's band edges", "program": "VASP 6.6.1, with our DFT code for the band edges and the permittivity, and pydefect 0.10.1 for the correction", "known_error": "Twenty-four acceptors' levels were 0.26 eV from measured ones on average, and mostly too deep; formation energies were 0.5 eV off for Schottky and Frenkel pairs, nearly all in halides, and a like calculation of neutral oxygen vacancies was 0.8 eV off."}, "notes": ["The remaining notes are on the crystal's structure and ground state.", "The gap of a halide in r²SCAN is typically 25 to 35% too narrow, by our tests."], "caution": "Some of these results are doubtful; see the notes after them.", "structure": {"cell": {"a": 4.558, "c": 8.756}, "sites": [["Li", "4e", 0, 0, 0.3384], ["Ge", "2a", 0, 0, 0], ["F", "4f", 0.2805, 0.2805, 0], ["F", "8j", 0.3096, 0.3096, 0.3493]], "relaxed_in": "r²SCAN", "starting_structure": "a calculated one from the Materials Project"}, "values": {"host_band_gap_eV": 8.81, "stable_charges": [3, 2, 1, 0, -1], "further_charges_may_be_stable": true, "transition_levels": [{"charges": "+3/+2", "above_valence_band_eV": 2.12, "below_conduction_band_eV": 6.7}, {"charges": "+2/+1", "above_valence_band_eV": 3.11, "below_conduction_band_eV": 5.7}, {"charges": "+1/0", "above_valence_band_eV": 3.37, "below_conduction_band_eV": 5.44}, {"charges": "0/-1", "above_valence_band_eV": 5.62, "below_conduction_band_eV": 3.19}], "formation_energy_with_fermi_level_at_valence_band_top_eV": {"+3": -5.72, "+2": -3.6, "+1": -0.49, "0": 2.88, "-1": 8.5}, "formation_energy_with_fermi_level_in_mid_gap_eV": 2.88, "growth_for_these_energies": {"favours_the_defect": "most", "chemical_potentials_from_elements_at_0_K_eV": {"S": 0.0, "F": -3.21}, "in_equilibrium_with": ["elemental S", "solid LiF from the Materials Project", "solid GeS₂ from the Materials Project"]}, "unpaired_electrons": {"+3": 0, "+2": 1, "+1": 0, "0": 1, "-1": 0}, "capture_of_a_carrier": {"charge_before": -1, "captures": "hole", "zero_phonon_line_eV": 5.62, "relaxation_energy_eV": 1.42, "mean_phonon_energy_meV": 62, "huang_rhys_factor": 23.0, "classical_barrier_to_nonradiative_capture_eV": 3.09, "emission_peak_if_radiative_eV": 4.19, "emission_width_at_300_K_eV": 0.77}}, "ground_state": {"method": "r²SCAN", "program": "our DFT code", "energy_above_hull_meV_per_atom": 0, "magnetic_order": "none"}, "notes_on_the_results": {"notes": ["Charges from +3 to −1 were calculated, in a supercell of 90 atoms whose images lie 9.9 Å apart. There, at one mean-value k-point, away from Γ, VASP relaxed 20 defect structures with PBEsol, and then, with r²SCAN, the best at each charge that the defect held. A relaxation stops, often at its first step in the second functional, once it is predicted to gain under 4 meV more in the first or 8 meV in the second, and that gain is counted. One that runs out of steps may have up to 50 meV left. The size correction (after Kumagai and Oba) uses a static permittivity of 5.6 to 6.3 by axis. Of two sites it is on the one that is lowest at a charge of −1, by 0.27 eV in PBEsol. Its other charges were started only there, and on another site its levels may differ.", "Aligned by the mean electrostatic potential, HSE06's valence-band top lies 1.16 eV below r²SCAN's, and its conduction-band bottom 0.47 eV above r²SCAN's, whose gap is 7.19 eV with the supercell's settings. Unless it is said below, a deep level stays put while those edges move, so its depth changes by that edge's shift.", "At a charge of −1, it has 1 Ge at 2.10 Å and 2 Li at 2.20 to 2.24 Å, where F had 1 Ge at 1.80 Å and 2 Li at 2.00 to 2.05 Å, and lies 0.3 Å off the site. At a charge of 0, with one unpaired electron and 83% of the atoms' spin on one S, it has 1 Ge at 2.18 Å and 2 Li at 2.27 to 2.30 Å, where F had 1 Ge at 1.80 Å and 2 Li at 2.00 to 2.05 Å, and lies 0.3 Å off the site. At a charge of +1, it has 1 F at 1.73 Å, where F had 1 Ge at 1.80 Å and 2 Li at 2.00 to 2.05 Å (of which 2 Li are now 2.75 to 3.22 Å away and 1 Ge is now 2.27 Å away), and lies 0.7 Å off the site, and one Li atom has moved 2.0 Å away from the defect's site. At a charge of +2, with one unpaired electron and 75% of the atoms' spin on one S, it has 1 F at 1.61 Å, where F had 1 Ge at 1.80 Å and 2 Li at 2.00 to 2.05 Å (of which 2 Li are now 2.90 to 3.38 Å away and 1 Ge is now 2.39 Å away), and lies 0.7 Å off the site, and one Li atom has moved 2.3 Å away from the defect's site. At a charge of +3, it has 2 F at 1.61 to 1.67 Å, where F had 1 Ge at 1.80 Å and 2 Li at 2.00 to 2.05 Å (of which 2 Li are now 2.98 to 3.43 Å away and 1 Ge is now 2.80 Å away), and lies 1.3 Å off the site, and one Li atom has moved 2.4 Å away from the defect's site.", "At a charge of −1 the defect can capture a hole from the valence-band top, which frees 5.62 eV. The atoms then move, by 2.7 amu^½ Å in mass-weighted distance, and give 1.42 eV to phonons, so the emission peaks at 4.19 eV. Of that relaxation, 0.65 eV is the correction for the cell's size, mostly for the ions' polarisation beyond it. The motion and its forces are only those within the cell. By the forces that set off that motion, the phonons' mean energy is 62 meV, and so the Huang–Rhys factor is 23. That makes the band 0.70 eV wide at half its height in the cold, and 0.77 eV at 300 K. The two states' parabolas cross 3.1 eV up, which is the classical barrier to capture without light. Any error in HSE06's gap passes into these energies. Stiff modes rule the phonons' mean energy, so the Huang–Rhys factor is a lower bound. The hole is taken from its band's edge, though by this method it first traps itself in this crystal, by 1.67 eV, which would lower the zero-phonon line by as much. In our tests in GaN, this method's emission peaks were 0.15 to 0.9 eV too low.", "F₂ is taken as no richer than at 1000 K and 1 bar, and all else is at 0 K. With the Fermi level less than 1.91 eV above the valence-band top, or less than 0.31 eV below the conduction-band bottom, its energy is below zero, so it would form until it had pushed the Fermi level back.", "The size correction reaches 3.0 eV, so the energy at a charge of +3 is less sure. No charge more positive than +3 was calculated, though it may reach one, so a level may be missing, and the formation energy too high. Only the nearest neighbours are listed, so longer bonds may be left out. HSE06 often makes so wide a gap too narrow, by a few tenths of an eV or, in the widest, by over 2 eV, so levels may lie further from one edge or both than is given, and one just inside the true gap may be missed. The edges' error also passes into the formation energies of charged states, and of those with a shallow or localised carrier."]}, "run_times": {"this_property": ["Our DFT code, r²SCAN single point (18 atoms, 75 k-points): 6 s on 4 vCPUs (AMD EPYC).", "Our DFT code, HSE06 single point with band energies (18 atoms, 32 k-points, bands at 1 k-point): 19 s on 16 vCPUs (Intel Xeon).", "Our DFT code, r²SCAN single point with band energies (18 atoms, 128 k-points, bands at 4 k-points): 16 s on 4 vCPUs (Intel Xeon).", "Our DFT code, r²SCAN DFPT Γ-point phonons, permittivity and Born charges with their ground state (18 atoms, 75 k-points, further k-points of its own for the field's response): 36 s on 16 vCPUs (AMD EPYC).", "pydefect, finite-size charge corrections, 21 runs: 2 to 4 s each on 4 vCPUs, summing to 46 s.", "Its runs, timed or not, include those on the perfect crystal, and any on an element, but not those behind its hull of competing phases."]}}